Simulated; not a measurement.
{"material": "Ni(001) on Ta-ended TaN(10−11) (tungsten carbide structure)", "family": "metal films on conducting carbides and nitrides", "design": {"metal": "Ni(001)", "substrate": "theta-TaN(10-11):Ta"}, "interface": "Ni(001) on Ta-ended TaN(10−11) (tungsten carbide structure)", "metal_structure": "fcc", "model": "A clean film on a clean face, at 0 K. It is strained to a common cell with at least six of its atoms to a layer, and never to a smaller one or a multiple of that, even where the two lattices match, so it usually meets the face at many different sites. The work of adhesion is the work to part them, or twice the metal's surface energy if that is less. The contact angle follows from it by the Young–Dupré equation.", "method": "r²SCAN+rVV10 with PAW at 450 eV, in the DFT code. The learned potential PET-MAD searched for the face's reconstruction and the film's placing, and DFT relaxed the lowest that it found, with the ceramic's lower half held and the film's outer layers rigid. There is no dipole correction. Each material's crystal and surface energy, and an insulator's band edges, were calculated once beforehand, and aren't among this design's timed runs.", "check_against_measurements": {"summary": "The work of adhesion was compared with published wetting, mostly read at second hand (Samsonov 1980, Xiao 1996, Nicholas 1998, Frage 2002, and others). Nearly all is of liquid drops, whose works were divided by 0.78, the median ratio of the liquids' measured tensions to the calculated surface energies. Only six pairs on these crystals were scored, too few for a verdict. Changes between Ag, Cu, Co and Ni on TiN were 0.89 J/m² off, against 1.68 for predicting none. The one change of substrate was 2.7 J/m² off, against a single doubtful angle for Co on ZrN, so the least change is supported only for a change of metal. On TiN and TiC, Ag, Cu, Co and Sn came out 0.5 to 1.2 J/m² too high. Pairs that reacted in the laboratory or were disputed were left out, though some are allowed here, such as Co on TiC. The angle was not scored, and the height is unchecked. Those six are all on the rock salt structure. Two that were found later, Cu on Mo₂C and Ag on Ti₂SnC, were missed by 0.1 and 0.2 J/m². The second was calculated to wet fully, so its value is just twice silver's surface energy. The other structures are unchecked, as are films of Sb, Bi and compounds.", "properties": {"work of adhesion": {"bar": "missed, with an error in a change of 1.30 J/m² where at most 0.45 was allowed, on 4 independent changes where 8 were needed", "least_change_taken_as_resolved": "1.5 J/m²"}}}, "warnings": ["This face's ending names its highest atoms, or an ionic crystal's highest cation, which needn't make up its whole outer plane.", "The pair was screened for reactions by a potential with no spin, which can miss this metal's."], "work_of_adhesion_J_per_m2": 4.72, "work_to_part_J_per_m2": 4.72, "work_to_part_before_sides_relax_J_per_m2": 5.28, "work_to_part_by_PET_MAD_J_per_m2": 4.27, "given_back_as_sides_relax_J_per_m2": {"film": 0.45, "ceramic": 0.11}, "contact_angle_degrees": 52, "metal_surface_energy_J_per_m2": 2.91, "ceramic_surface_energy_mean_of_both_faces_J_per_m2": 3.71, "first_layer_above_highest_ceramic_atom_angstrom": 2.01, "first_layer_to_nearest_ceramic_atom": {"Ni–N": {"least_angstrom": 2.11, "mean_angstrom": 2.82, "film_atoms": 15, "film_atoms_near_the_least": 5, "near_means_within_angstrom": 0.35}, "Ni–Ta": {"least_angstrom": 2.34, "mean_angstrom": 2.54, "film_atoms": 15, "film_atoms_near_the_least": 11, "near_means_within_angstrom": 0.35}}, "in_the_top_angstrom_of_a_cell_of_the_bare_face": "1 Ta and 1 N", "area_angstrom2": 90.0, "film_principal_strains": [0.044, -0.0438], "angle_as_laid_between_film_shortest_in_plane_bond_and_face_shortest_repeat_degrees": 0.0, "k_mesh": [3, 2, 1], "crystals": ["TaN is indexed in P-6m2, with a = 2.930 Å, c = 2.880 Å, as DFT relaxed it. It started from the Crystallography Open Database's entry 1538016, which PET-MAD relaxed first."], "structure_relaxed_by_PET_MAD": {"cell_angstrom": [[-7.172, 2.737, 0.0], [-4.179, -10.949, 0.0], [0.0, 0.0, 26.21]], "elements": ["N", "N", "N", "N", "N", "N", "N", "N", "Ta", "Ta", "Ta", "Ta", "Ta", "Ta", "Ta", "Ta", "N", "N", "N", "N", "N", "N", "N", "N", "Ta", "Ta", "Ta", "Ta", "Ta", "Ta", "Ta", "Ta", "N", "N", "N", "N", "N", "N", "N", "N", "Ta", "Ta", "Ta", "Ta", "Ta", "Ta", "Ta", "Ta", "N", "N", "N", "N", "N", "N", "N", "N", "Ta", "Ta", "Ta", "Ta", "Ta", "Ta", "Ta", "Ta", "N", "N", "N", "N", "N", "N", "N", "N", "Ta", "Ta", "Ta", "Ta", "Ta", "Ta", "Ta", "Ta", "Ni", "Ni", "Ni", "Ni", "Ni", "Ni", "Ni", "Ni", "Ni", "Ni", "Ni", "Ni", "Ni", "Ni", "Ni", "Ni", "Ni", "Ni", "Ni", "Ni", "Ni", "Ni", "Ni", "Ni", "Ni", "Ni", "Ni", "Ni", "Ni", "Ni", "Ni", "Ni", "Ni", "Ni", "Ni", "Ni", "Ni", "Ni", "Ni", "Ni", "Ni", "Ni", "Ni", "Ni", "Ni", "Ni", "Ni", "Ni", "Ni", "Ni", "Ni", "Ni", "Ni", "Ni", "Ni", "Ni", "Ni", "Ni", "Ni", "Ni"], "positions_angstrom": [[-5.238, -5.844, 5.5], [-9.346, -5.844, 5.5], [-4.193, -3.107, 5.5], [-8.302, -3.107, 5.5], [-3.148, -0.37, 5.5], [-7.257, -0.37, 5.5], [-6.283, -8.582, 5.5], [-6.212, 2.368, 5.5], [-3.001, -6.698, 5.764], [-7.11, -6.698, 5.764], [-1.956, -3.96, 5.764], [-6.065, -3.96, 5.764], [-0.912, -1.223, 5.764], [-5.02, -1.223, 5.764], [-4.046, -9.435, 5.764], [-3.975, 1.514, 5.764], [-4.077, -7.854, 7.324], [-8.185, -7.854, 7.324], [-3.032, -5.117, 7.324], [-7.14, -5.117, 7.324], [-1.988, -2.38, 7.324], [-6.096, -2.38, 7.324], [-0.943, 0.358, 7.324], [-5.051, 0.358, 7.324], [-5.093, -5.898, 7.636], [-9.201, -5.898, 7.636], [-4.048, -3.16, 7.636], [-8.156, -3.16, 7.636], [-3.003, -0.423, 7.636], [-7.112, -0.423, 7.636], [-6.137, -8.635, 7.636], [-6.067, 2.314, 7.636], [-6.092, -7.083, 9.235], [-10.2, -7.083, 9.235], [-5.047, -4.346, 9.235], [-9.156, -4.346, 9.235], [-4.003, -1.608, 9.235], [-8.111, -1.608, 9.235], [-2.958, 1.129, 9.235], [-7.066, 1.129, 9.235], [-4.025, -7.873, 9.558], [-8.144, -7.867, 9.55], [-2.979, -5.134, 9.558], [-7.095, -5.132, 9.554], [-1.932, -2.396, 9.558], [-6.056, -2.394, 9.549], [-0.889, 0.336, 9.557], [-5.015, 0.346, 9.548], [-3.971, -6.326, 11.149], [-8.096, -6.317, 11.133], [-2.927, -3.585, 11.14], [-7.053, -3.584, 11.133], [-1.88, -0.852, 11.143], [-6.011, -0.841, 11.13], [-5.018, -9.066, 11.14], [-9.146, -9.057, 11.131], [-6.038, -7.114, 11.463], [-10.156, -7.113, 11.49], [-4.987, -4.361, 11.463], [-9.112, -4.363, 11.49], [-3.959, -1.624, 11.441], [-8.059, -1.618, 11.492], [-7.096, -9.841, 11.442], [-7.012, 1.107, 11.509], [-5.947, -5.572, 12.997], [-10.077, -5.614, 13.025], [-4.916, -2.819, 12.907], [-8.998, -2.79, 13.024], [-3.89, -0.085, 12.909], [-7.947, -0.085, 13.061], [-7.012, -8.311, 12.907], [-11.094, -8.33, 13.061], [-3.945, -6.332, 13.453], [-8.031, -6.336, 13.391], [-2.913, -3.539, 13.436], [-6.993, -3.612, 13.392], [-1.908, -0.84, 13.43], [-5.908, -0.913, 13.449], [-5.038, -9.108, 13.435], [-9.022, -9.07, 13.448], [-14.48, -14.866, 15.624], [-12.869, -13.253, 15.155], [-12.171, -10.859, 15.139], [-11.246, -8.431, 15.138], [-14.341, -17.137, 15.144], [-12.239, -15.718, 15.369], [-10.557, -13.877, 15.624], [-9.764, -11.637, 15.744], [-8.94, -9.469, 15.741], [-12.212, -18.221, 15.619], [-17.219, -13.819, 15.069], [-15.373, -12.305, 15.52], [-14.607, -9.91, 15.423], [-13.697, -7.523, 15.423], [-16.846, -16.178, 15.521], [-15.522, -15.758, 17.384], [-14.666, -13.506, 17.382], [-13.737, -11.392, 17.116], [-12.93, -9.184, 17.079], [-12.064, -7.002, 17.118], [-13.157, -16.637, 17.292], [-12.315, -14.428, 17.294], [-11.497, -12.263, 17.194], [-10.71, -10.034, 17.2], [-9.812, -7.846, 17.194], [-10.71, -17.521, 17.257], [-9.902, -15.4, 17.258], [-8.934, -13.257, 17.256], [-8.056, -11.046, 17.25], [-7.242, -8.813, 17.258], [-13.875, -15.099, 18.977], [-13.04, -12.909, 18.977], [-12.204, -10.719, 18.977], [-11.368, -8.529, 18.977], [-14.711, -17.288, 18.977], [-11.485, -16.011, 18.977], [-10.649, -13.821, 18.977], [-9.813, -11.632, 18.977], [-8.977, -9.442, 18.977], [-12.32, -18.201, 18.977], [-16.266, -14.186, 18.977], [-15.43, -11.996, 18.977], [-14.594, -9.807, 18.977], [-13.759, -7.617, 18.977], [-17.102, -16.376, 18.977], [-15.489, -15.737, 20.71], [-14.653, -13.548, 20.71], [-13.817, -11.358, 20.71], [-12.981, -9.168, 20.71], [-12.146, -6.978, 20.71], [-13.098, -16.65, 20.71], [-12.262, -14.46, 20.71], [-11.426, -12.27, 20.71], [-10.591, -10.08, 20.71], [-9.755, -7.891, 20.71], [-10.707, -17.562, 20.71], [-9.872, -15.372, 20.71], [-9.036, -13.183, 20.71], [-8.2, -10.993, 20.71], [-7.364, -8.803, 20.71]]}, "structure_relaxed_by_DFT": {"cell_angstrom": [[-7.172, 2.737, 0.0], [-4.179, -10.949, 0.0], [0.0, 0.0, 26.21]], "elements": ["N", "N", "N", "N", "N", "N", "N", "N", "Ta", "Ta", "Ta", "Ta", "Ta", "Ta", "Ta", "Ta", "N", "N", "N", "N", "N", "N", "N", "N", "Ta", "Ta", "Ta", "Ta", "Ta", "Ta", "Ta", "Ta", "N", "N", "N", "N", "N", "N", "N", "N", "Ta", "Ta", "Ta", "Ta", "Ta", "Ta", "Ta", "Ta", "N", "N", "N", "N", "N", "N", "N", "N", "Ta", "Ta", "Ta", "Ta", "Ta", "Ta", "Ta", "Ta", "N", "N", "N", "N", "N", "N", "N", "N", "Ta", "Ta", "Ta", "Ta", "Ta", "Ta", "Ta", "Ta", "Ni", "Ni", "Ni", "Ni", "Ni", "Ni", "Ni", "Ni", "Ni", "Ni", "Ni", "Ni", "Ni", "Ni", "Ni", "Ni", "Ni", "Ni", "Ni", "Ni", "Ni", "Ni", "Ni", "Ni", "Ni", "Ni", "Ni", "Ni", "Ni", "Ni", "Ni", "Ni", "Ni", "Ni", "Ni", "Ni", "Ni", "Ni", "Ni", "Ni", "Ni", "Ni", "Ni", "Ni", "Ni", "Ni", "Ni", "Ni", "Ni", "Ni", "Ni", "Ni", "Ni", "Ni", "Ni", "Ni", "Ni", "Ni", "Ni", "Ni"], "positions_angstrom": [[-5.238, -5.844, 5.5], [-9.346, -5.844, 5.5], [-4.193, -3.107, 5.5], [-8.302, -3.107, 5.5], [-3.148, -0.37, 5.5], [-7.257, -0.37, 5.5], [-6.283, -8.582, 5.5], [-6.212, 2.368, 5.5], [-3.001, -6.698, 5.764], [-7.11, -6.698, 5.764], [-1.956, -3.96, 5.764], [-6.065, -3.96, 5.764], [-0.912, -1.223, 5.764], [-5.02, -1.223, 5.764], [-4.046, -9.435, 5.764], [-3.975, 1.514, 5.764], [-4.077, -7.854, 7.324], [-8.185, -7.854, 7.324], [-3.032, -5.117, 7.324], [-7.14, -5.117, 7.324], [-1.988, -2.38, 7.324], [-6.096, -2.38, 7.324], [-0.943, 0.358, 7.324], [-5.051, 0.358, 7.324], [-5.093, -5.898, 7.636], [-9.201, -5.898, 7.636], [-4.048, -3.16, 7.636], [-8.156, -3.16, 7.636], [-3.003, -0.423, 7.636], [-7.112, -0.423, 7.636], [-6.137, -8.635, 7.636], [-6.067, 2.314, 7.636], [-6.092, -7.083, 9.235], [-10.2, -7.083, 9.235], [-5.047, -4.346, 9.235], [-9.156, -4.346, 9.235], [-4.003, -1.608, 9.235], [-8.111, -1.608, 9.235], [-2.958, 1.129, 9.235], [-7.066, 1.129, 9.235], [-4.028, -7.872, 9.556], [-8.149, -7.866, 9.545], [-2.982, -5.134, 9.556], [-7.101, -5.131, 9.552], [-1.937, -2.396, 9.555], [-6.06, -2.393, 9.545], [-0.894, 0.338, 9.555], [-5.018, 0.346, 9.543], [-3.973, -6.325, 11.149], [-8.101, -6.319, 11.13], [-2.933, -3.583, 11.14], [-7.055, -3.578, 11.131], [-1.884, -0.85, 11.141], [-6.014, -0.839, 11.123], [-5.024, -9.063, 11.14], [-9.151, -9.056, 11.123], [-6.04, -7.107, 11.456], [-10.158, -7.114, 11.488], [-4.994, -4.365, 11.456], [-9.112, -4.363, 11.493], [-3.963, -1.624, 11.438], [-8.059, -1.616, 11.488], [-7.098, -9.838, 11.438], [-7.012, 1.106, 11.5], [-5.972, -5.563, 12.984], [-10.103, -5.602, 13.017], [-4.937, -2.815, 12.892], [-9.025, -2.78, 13.018], [-3.907, -0.078, 12.892], [-7.974, -0.073, 13.047], [-7.03, -8.301, 12.892], [-11.123, -8.322, 13.047], [-3.956, -6.333, 13.413], [-8.04, -6.335, 13.378], [-2.932, -3.539, 13.408], [-6.998, -3.61, 13.378], [-1.915, -0.84, 13.396], [-5.923, -0.898, 13.421], [-5.053, -9.097, 13.408], [-9.044, -9.072, 13.42], [-14.464, -14.87, 15.6], [-12.865, -13.267, 15.146], [-12.194, -10.855, 15.15], [-11.267, -8.427, 15.151], [-14.341, -17.133, 15.156], [-12.166, -15.748, 15.422], [-10.563, -13.872, 15.623], [-9.796, -11.623, 15.734], [-8.968, -9.454, 15.732], [-12.218, -18.213, 15.621], [-17.159, -13.843, 15.086], [-15.38, -12.248, 15.549], [-14.594, -9.891, 15.457], [-13.699, -7.548, 15.459], [-16.898, -16.218, 15.552], [-15.524, -15.74, 17.375], [-14.675, -13.516, 17.376], [-13.752, -11.396, 17.141], [-12.936, -9.182, 17.1], [-12.069, -6.989, 17.142], [-13.177, -16.631, 17.311], [-12.332, -14.413, 17.309], [-11.504, -12.256, 17.2], [-10.71, -10.031, 17.211], [-9.818, -7.843, 17.2], [-10.721, -17.519, 17.266], [-9.908, -15.389, 17.266], [-8.951, -13.233, 17.255], [-8.093, -11.03, 17.256], [-7.266, -8.815, 17.255], [-13.885, -15.091, 18.991], [-13.049, -12.902, 18.991], [-12.214, -10.712, 18.991], [-11.378, -8.522, 18.991], [-14.721, -17.281, 18.991], [-11.494, -16.004, 18.991], [-10.659, -13.814, 18.991], [-9.823, -11.624, 18.991], [-8.987, -9.434, 18.991], [-12.33, -18.194, 18.991], [-16.276, -14.179, 18.991], [-15.44, -11.989, 18.991], [-14.604, -9.799, 18.991], [-13.768, -7.61, 18.991], [-17.111, -16.369, 18.991], [-15.498, -15.73, 20.724], [-14.662, -13.54, 20.724], [-13.827, -11.351, 20.724], [-12.991, -9.161, 20.724], [-12.155, -6.971, 20.724], [-13.108, -16.643, 20.724], [-12.272, -14.453, 20.724], [-11.436, -12.263, 20.724], [-10.6, -10.073, 20.724], [-9.765, -7.883, 20.724], [-10.717, -17.555, 20.724], [-9.881, -15.365, 20.724], [-9.046, -13.175, 20.724], [-8.21, -10.986, 20.724], [-7.374, -8.796, 20.724]]}, "run_times": ["search of a film's placings with PET-MAD (140 atoms): 106 s on 16 vCPUs (AMD EPYC).", "r²SCAN+rVV10 relaxation of a slab (140 atoms): 594 s on 60 vCPUs (AMD EPYC).", "r²SCAN+rVV10 relaxation of a slab, 4 runs (60 to 80 atoms): 64 to 1,516 s each on 16 vCPUs (AMD EPYC, Intel Xeon)."]}